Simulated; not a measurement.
{"formula": "TbDyCl3", "space_group": "C2/m", "property": "effective masses", "method": {"name": "r²SCAN+rVV10 without spin–orbit coupling or phonons, as the bare bands' conductivity masses, averaged over each edge's carriers at 300 K", "program": "Our DFT code and BoltzTraP2 26.3.1", "known_error": "We have no test with 4f electrons in the core, and in our tests against HSE06 with spin–orbit coupling, r²SCAN's mean masses were 8% off for the electrons of 12 semiconductors and 13% off for the holes of nine, which were mostly too light."}, "notes": ["A carrier's mass is the harmonic mean over directions.", "The distance to the next band is the least at one k-point, among the states within 0.1 eV of the edge.", "Real 4f levels, which are left out, can lie within the gap, and then take the place of a band edge.", "Values are capped at 50 mₑ. A heavier mass is only rough, and the interpolation's noise can make it far too light.", "Coordinates of k are in the reciprocal axes of the conventional cell.", "The remaining notes are on the crystal's structure and ground state.", "Tb and Dy are calculated as trivalent, with their 4f electrons held in the core, so those moments and levels are left out. Their PAW files are pslibrary's, regenerated with an added f projector that was set by agreement with VASP."], "caution": "Some of these results are doubtful; see the notes after them.", "values": {"electron_mass_mₑ": 1.4, "electron_masses_by_direction_mₑ": {"along b": 0.87, "at 8° from c": 1.4, "at 8° from the normal to the bc plane": 5.5}, "electron_density_of_states_mass_mₑ": 2.8, "effective_density_of_conduction_states_at_300_K_per_cm3": 1.2e+20, "conduction_bottom_at": "near k = (1, 0.41, 0)", "distance_to_the_next_conduction_band_eV": 0.11, "hole_mass_mₑ": 2.5, "hole_masses_by_direction_mₑ": {"along a": 1.6, "along b": 1.8, "normal to the ab plane": "over 50"}, "hole_density_of_states_mass_mₑ": 5.5, "effective_density_of_valence_states_at_300_K_per_cm3": 3.3e+20, "valence_top_at": "near k = (0, 0.32, 0.5)", "distance_to_the_next_valence_band_eV": 0.2}, "structure": {"cell": {"a": 14.978, "b": 3.816, "c": 10.048, "beta": 117.7}, "sites": [["Tb", "4i", 0.1376, 0, 0.2929], ["Dy", "4i", 0.4108, 0, 0.0517], ["Cl", "4i", 0.0499, 0, 0.7331], ["Cl", "4i", 0.23, 0, 0.117], ["Cl", "4i", 0.3429, 0, 0.4884]], "relaxed_in": "r²SCAN+rVV10", "starting_structure": "a calculated one from the Alexandria database"}, "ground_state": {"method": "r²SCAN+rVV10", "program": "our DFT code", "energy_above_hull_meV_per_atom": 0, "magnetic_order_without_4f_moments": "none"}, "notes_on_the_results": {"notes": ["Holes, whose edge lies at a point near k = (0, 0.32, 0.5): 1.55 mₑ along a, 1.78 along b and 63 normal to the ab plane, with a harmonic mean of 2.45. Their density-of-states mass, with all bands and valleys, is 5.52 mₑ. At the edge's own wavevector, the next band lies 0.40 eV lower. Among the states within 0.1 eV of the edge, that vertical distance falls to about 0.20 eV.", "HSE06 puts the valence top near k = (0.04, 0.31, −0.26), so the holes' masses may differ from these.", "The remaining notes are on the crystal's structure and ground state.", "The crystal's strongest bonds, judged by their lengths, formed layers before its relaxation, and now form a three-dimensional network.", "Dy is really divalent in salts such as its diiodide, but is held trivalent here. This crystal's salt-forming anions can't take three electrons from each Dy, so it may really hold Dy²⁺, with another gap, volume and energy, or lie above a mixture that does."]}, "run_times": {"this_property": ["Our DFT code, r²SCAN+rVV10 single point with band energies, 5 runs (10 atoms, 108 k-points): from 5 s (bands at 64 k-points) to 27 s (bands at 320 k-points) on 16 vCPUs, summing to 72 s.", "Our DFT code, r²SCAN+rVV10 single point with band energies, 2 runs (10 atoms, 108 k-points): 17 s (bands at 8 k-points) and 17 s (bands at 2 k-points) on 4 vCPUs (Intel Xeon).", "BoltzTraP2, band interpolation and Boltzmann transport (10 atoms, 4 bands, 581 irreducible k-points): 32 s on 4 vCPUs (AMD EPYC).", "Together these used 24 vCPU-minutes."]}}